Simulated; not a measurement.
{"formula": "Ag4CdSi2S7", "space_group": "Cc", "property": "point defect", "of": {"defect": "S vacancy", "site": ["S", "4a", 0.4312, 0.2795, 0.9381]}, "method": {"name": "DD-RSH-CAM supercell at one k-point, with the atoms held where r²SCAN left them after a search in PBEsol, and corrected for its size", "program": "VASP 6.6.1, with our DFT code for the band gap and the permittivities, and pydefect 0.10.1 for the correction", "known_error": "Seven anion vacancies' levels were 0.2 eV from measured ones on average."}, "notes": ["VASP then ran DD-RSH-CAM on four of the defect's structures and on the perfect cell, with the atoms held. Those are the states that were stable in r²SCAN or might become so, and the hybrid hasn't tested any other charge. The valence-band top is the perfect cell's highest level, moved by r²SCAN's step from its k-point to the true top, and the gap of 2.9 eV is DD-RSH-CAM's by our DFT code. DD-RSH-CAM's share of exact exchange falls from 100% at short range to 17% at long range, which is the inverse of the crystal's electronic permittivity, and is half way between at 0.4 Å.", "Only the nearest neighbours are listed, so longer bonds may be left out.", "The remaining notes are on the crystal's structure and ground state.", "r²SCAN puts Cu's and Ag's filled d levels too high, so such a compound's gap is typically 0.6 to 1.1 eV too narrow, and can close."], "caution": "Some of these results are doubtful; see the notes after them.", "values": {"host_band_gap_eV": 2.9, "stable_charges": null, "transition_levels": [{"charges": "+2/0", "above_valence_band_eV": null, "below_conduction_band_eV": null}, {"charges": "0/-1", "above_valence_band_eV": null, "below_conduction_band_eV": null}, {"charges": "-1/-2", "above_valence_band_eV": null, "below_conduction_band_eV": null}]}, "structure": {"cell": {"a": 17.219, "b": 6.712, "c": 10.566, "beta": 93.35}, "sites": [["Ag", "4a", 0, 0.1034, 0], ["Ag", "4a", 0.0675, 0.2875, 0.3618], ["Ag", "4a", 0.219, 0.3033, 0.077], ["Ag", "4a", 0.2705, 0.1688, 0.46], ["Cd", "4a", 0.426, 0.1659, 0.1719], ["Si", "4a", 0.1362, 0.1856, 0.7157], ["Si", "4a", 0.3457, 0.3276, 0.7883], ["S", "4a", 0.0475, 0.3237, 0.8185], ["S", "4a", 0.1088, 0.1121, 0.1717], ["S", "4a", 0.1591, 0.3472, 0.5535], ["S", "4a", 0.2416, 0.1769, 0.8528], ["S", "4a", 0.3173, 0.3661, 0.2633], ["S", "4a", 0.3861, 0.1952, 0.6218], ["S", "4a", 0.4312, 0.2795, 0.9381]], "relaxed_in": "r²SCAN", "starting_structure": "a guess, made by putting other elements into another crystal's structure, and relaxing or resizing it with learned potentials"}, "ground_state": {"method": "r²SCAN", "program": "our DFT code", "energy_above_hull_meV_per_atom": 5, "magnetic_order": "none"}, "notes_on_the_results": {"notes": ["Charges from +2 to −2 were calculated, in a supercell of 84 atoms whose images lie 10.6 Å apart. There, at one mean-value k-point, away from Γ, VASP relaxed 13 defect structures with PBEsol, and then, with r²SCAN, the best at each charge that the defect held. A relaxation stops, often at its first step in the second functional, once it is predicted to gain under 4 meV more in the first or 8 meV in the second, and that gain is counted. One that runs out of steps may have up to 50 meV left. The size correction (after Kumagai and Oba) uses a static permittivity of 9.4 to 9.5 by axis. Of three sites it is on the one that is lowest at a charge of +2, by 0.29 and 1.04 eV in PBEsol. Its other charges were started only there, and on another site its levels may differ. Of the seven sites that S has, only three were calculated.", "As the Fermi level rises through the gap, the defect's charge seems to go from +2 to 0, then −1, then −2. (+2/0) isn't settled: at a charge of +1, not every starting structure settled in the search for a distortion that traps its electron. Whatever that state's energy, the charges +2 and 0 cross 1.40 eV above the valence-band top and 1.50 eV below the conduction-band bottom. The charge of 0 may not be stable at all, since the state at a charge of +1 may lie lower. (0/−1) isn't settled, and came out 2.30 eV above the valence-band top and 0.61 eV below the conduction-band bottom. (−1/−2) isn't settled, and came out 2.73 eV above the valence-band top and 0.18 eV below the conduction-band bottom.", "Counting from the valence-band top, the study from r²SCAN's energies, in HSE06's gap of 2.4 eV, has (+2/0) unsettled at 0.83 eV; (0/−1) at 1.89 eV; (−1/−2) at 2.30 eV. That puts (0/−1) 0.49 eV and (−1/−2) 0.08 eV below HSE06's conduction-band bottom.", "At a charge of +2, one Si atom nearby moves 1.3 Å away from the site, and then has 4 S at 2.09 to 2.19 Å. At a charge of 0, one Ag atom nearby moves 1.3 Å towards the site, and then has 1 Si at 2.57 Å, 2 S at 2.77 to 2.80 Å, 1 Cd at 2.81 Å and 1 Ag at 2.88 Å. At a charge of −1, with one unpaired electron and 61% of the atoms' spin on one Cd, one Si and two Ag, one Ag atom nearby moves 1.2 Å towards the site, and then has 1 Si at 2.58 Å, 3 S at 2.72 to 3.08 Å, 1 Ag at 2.78 Å and 1 Cd at 2.79 Å. At a charge of −2, one Ag atom nearby moves 1.3 Å towards the site, and then has 1 Si at 2.53 Å, 1 S at 2.68 Å, 1 Cd at 2.74 Å and 1 Ag at 2.76 Å.", "That near the conduction-band bottom, and at so high a charge, (−1/−2) may not lie in the gap at all, given the error of the correction for the cell's size. Not every starting structure settled in the search for a distortion that traps an electron at a charge of +2, so a lower state at a charge of +1 may have been missed.", "The study in r²SCAN has these doubts, which the hybrid hasn't tested. A separate search, for the crystal's doping limits, found this defect lower, with a formation energy at the valence-band top of 5.64 eV at a charge of −2, though perhaps on another site. So a stable charge or a level may be missing or wrong here."]}, "run_times": {"this_property": ["Our DFT code, r²SCAN DFPT permittivity and Born charges with their ground state (28 atoms, 24 k-points, further k-points of its own for the field's response): 2.7 min on 16 vCPUs (AMD EPYC).", "Our DFT code, RPA@r²SCAN dielectric matrix at one q-point with its ground state (28 atoms, 3 k-points, 2,543 empty bands, 100 eV screening cutoff): 9.4 min on 16 vCPUs (AMD EPYC).", "Our DFT code, DD-RSH-CAM single point (28 atoms, 30 k-points): 5.3 min on 32 vCPUs (AMD EPYC).", "Our DFT code, DD-RSH-CAM's screened stand-in single point with band energies (28 atoms, 30 k-points, bands at 2 k-points): 7.7 min on 32 vCPUs (AMD EPYC).", "Our DFT code, r²SCAN single point (28 atoms, 24 k-points): 44 s on 4 vCPUs (AMD EPYC).", "Our DFT code, HSE06 single point with band energies (28 atoms, 30 k-points, bands at 2 k-points): 7.4 min on 32 vCPUs (AMD EPYC).", "Our DFT code, r²SCAN single point with band energies (28 atoms, 36 k-points, bands at 4 k-points): 16 s on 16 vCPUs (AMD EPYC).", "Our DFT code, r²SCAN DFPT Γ-point phonons, permittivity and Born charges with their ground state (28 atoms, 24 k-points, further k-points of its own for the field's response): 5.5 min on 16 vCPUs (AMD EPYC).", "pydefect, finite-size charge corrections, 23 runs: 2 to 5 s each on 4 vCPUs, summing to 62 s.", "Its runs, timed or not, include those on the perfect crystal, and the semilocal search for the defect's structures."]}}